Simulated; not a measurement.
{"formula": "Mg2CrO4", "space_group": "C2/c", "property": "band gap and magnetic moments under pressure", "method": {"name": "r²SCAN+U (U = 1 eV on Cr), from cells of slightly less and more volume with the shape and atoms relaxed, at 0 K", "program": "dft", "known_error": "In our tests of r²SCAN on nine mostly stiff crystals without moments, the gap's dE/d ln V was on average 1.0 eV from the measured one and its dE/dP 7 meV per GPa, though a soft crystal's error per GPa can be many times that, and those tests say nothing of a magnet's slopes."}, "notes": ["The remaining notes are on the crystal's structure and ground state.", "r²SCAN+U can choose the wrong magnetic order, or give one to a crystal that really has none.", "With a U, an order of the d orbitals can distort a crystal far more than it really does."], "caution": "Some of these results are doubtful; see the notes after them.", "structure": {"cell": {"a": 8.276, "b": 8.337, "c": 5.885, "beta": 134.48}, "sites": [["Mg", "4a", 0, 0, 0], ["Mg", "4e", 0, 0.3857, 0.25], ["Cr", "4c", 0.25, 0.25, 0], ["O", "8f", 0.0038, 0.2485, 0.9756], ["O", "8f", 0.2365, 0.0259, 0.9825]], "relaxed_in": "r²SCAN+U (U = 1 eV on Cr)", "starting_structure": "a calculated one from the Alexandria database"}, "values": {"gap_slope_with_pressure_meV_per_GPa": -0.4, "gap_slope_with_log_volume_eV": 0.06, "least_direct_gap_slope_with_log_volume_eV": 0.22, "log_moment_slope_with_log_volume": 0.33, "hydrostatic_bulk_modulus_GPa": 164}, "ground_state": {"method": "r²SCAN+U", "program": "dft", "energy_above_hull_meV_per_atom": 55, "band_gap_eV": 0.65, "magnetic_order": "ferromagnetic"}, "notes_on_the_results": {"notes": ["With 2% less and more volume (steps of 0.02 in ln V), and the shape and atoms relaxed, in the same magnetic order, the pressure changes by +3.43 and −3.15 GPa, which is a bulk modulus of 164 GPa. Each 1% of volume changes a by 0.34%, b by 0.32% and c by 0.37%, and the angles too.", "The r²SCAN+U gap changes by −1 meV when squeezed and by +1 meV when stretched, so dE/d ln V is 0.06 eV and dE/dP is −0.4 meV per GPa.", "The least direct gap changes by −5 meV when squeezed and by +4 meV when stretched, so its dE/d ln V is 0.22 eV and its dE/dP is −1.3 meV per GPa.", "The integral of the spin density's size, which is 0.33 μB per atom, changes by −0.65% when squeezed and by +0.68% when stretched, so d ln m/d ln V is 0.33. The net moment doesn't change.", "A slope of under 1 eV in the volume is within the method's error, so even its sign is unsure.", "The remaining notes are on the crystal's structure and ground state.", "The crystal's structure is within 0.1 Å of space group Imma.", "The crystal's relaxation began in space group Imma with 14 atoms in the primitive cell, and didn't keep that symmetry.", "In our tests on oxides of tetravalent or pentavalent Cr, so narrow a gap in r²SCAN with a U was typically a quarter of HSE06's. So it may be several times too narrow, though the only one that we could set against measurement was too wide."]}, "run_times": {"this_property": ["r²SCAN+U relaxation in a fixed cell, 7 runs (14 atoms, 300 k-points, spin-polarised): from 18 s (1 step) to 45 s (5 steps) on 16 vCPUs (AMD EPYC), summing to 3.8 min.", "r²SCAN+U single point with band energies, 3 runs (14 atoms, 300 k-points, bands at 77 k-points, spin-polarised): 10 to 16 s each on 16 vCPUs (AMD EPYC), summing to 42 s.", "Together these used 71 vCPU-minutes."]}}